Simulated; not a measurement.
{"formula": "In3CrO6", "space_group": "R-3", "property": "band gap and magnetic moments under pressure", "method": {"name": "r²SCAN+U (U = 1 eV on Cr), from cells of slightly less and more volume with the shape and atoms relaxed, at 0 K", "program": "dft", "known_error": "In our tests of r²SCAN on nine mostly stiff crystals without moments, the gap's dE/d ln V was on average 1.0 eV from the measured one and its dE/dP 7 meV per GPa, though a soft crystal's error per GPa can be many times that, and those tests say nothing of a magnet's slopes."}, "notes": ["The remaining notes are on the crystal's structure and ground state.", "In our tests on oxides, the gap in r²SCAN with a U missed measured ones by 0.5 eV on average, and was about as often too wide as too narrow.", "r²SCAN+U can choose the wrong magnetic order, or give one to a crystal that really has none."], "caution": "The crystal's structure or ground state is in some doubt; see the notes after the results.", "values": {"gap_slope_with_pressure_meV_per_GPa": 14.6, "gap_slope_with_log_volume_eV": -2.61, "least_direct_gap_slope_with_log_volume_eV": -2.58, "log_moment_slope_with_log_volume": 0.19, "hydrostatic_bulk_modulus_GPa": 179}, "structure": {"cell": {"a": 8.954, "c": 10.575}, "sites": [["In", "18f", 0.0421, 0.2667, 0.2069], ["Cr", "3a", 0, 0, 0], ["Cr", "3b", 0, 0, 0.5], ["O", "18f", 0.0245, 0.2046, 0.4031], ["O", "18f", 0.0269, 0.185, 0.8823]], "relaxed_in": "r²SCAN+U (U = 1 eV on Cr)", "starting_structure": "a calculated one from the Alexandria database"}, "ground_state": {"method": "r²SCAN+U", "program": "dft", "energy_above_hull_meV_per_atom": 13, "band_gap_eV": 1.83, "magnetic_order": "ferrimagnetic", "kind_of_order_is_decided_in_this_method": false}, "notes_on_the_results": {"notes": ["With 2% less and more volume (steps of 0.02 in ln V), and the shape and atoms relaxed, in the same magnetic order, the pressure changes by +3.73 and −3.41 GPa, which is a bulk modulus of 179 GPa. Each 1% of volume changes a by 0.30% and c by 0.41%.", "The r²SCAN+U gap changes by +51 meV when squeezed and by −53 meV when stretched, so dE/d ln V is −2.61 eV and dE/dP is 14.6 meV per GPa.", "The least direct gap changes by +51 meV when squeezed and by −52 meV when stretched, so its dE/d ln V is −2.58 eV and its dE/dP is 14.4 meV per GPa.", "The integral of the spin density's size, which is 0.32 μB per atom, changes by −0.36% when squeezed and by +0.38% when stretched, so d ln m/d ln V is 0.19.", "The remaining notes are on the crystal's structure and ground state.", "The magnetic order is undecided, since the lowest states are too close to rank with confidence. Its opposed Cr moments are equal, as in an antiferromagnet, and it counts as ferrimagnetic only because no symmetry relates their sites."]}, "run_times": {"this_property": ["r²SCAN+U relaxation in a fixed cell, 5 runs (20 atoms, 196 k-points, spin-polarised): from 20 s (2 steps) to 37 s (4 steps) on 16 vCPUs (AMD EPYC), summing to 2.4 min.", "r²SCAN+U single point with band energies, 3 runs (20 atoms, 196 k-points, bands at 39 k-points, spin-polarised): 18 to 20 s each on 16 vCPUs (AMD EPYC), summing to 57 s.", "Together these used 53 vCPU-minutes."]}}